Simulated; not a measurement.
{"formula": "CaPd4In2Ga", "space_group": "R-3m", "property": "electric field gradients and quadrupole couplings", "method": {"name": "r²SCAN", "program": "our DFT code", "known_error": "In our tests on 74 crystals, 83 quadrupole couplings of various elements lay typically 10% from the measured ones, and within 25% four times in five, though small ones can be far off."}, "notes": ["The gradients are for atoms at rest. Vzz is the tensor's principal value of largest size. A coupling is the size of eQVzz/h, for the isotope's tabulated quadrupole moment Q (Stone, IAEA, INDC(NDS)-0833, 2021). A site's number counts its element's sites in the structure's order.", "Spin–orbit coupling is left out, which can move the gradients at and beside In. In our tests it moved some heavy elements' by next to nothing, and Bi's in Bi₂Se₃ by over half."], "caution": "Some of these results are doubtful; see the notes after them.", "values": {"sites": {"Ca": {"Vzz_1e21_V_per_m2": -1.24, "asymmetry": 0.0, "isotope": "43Ca", "quadrupole_coupling_size_MHz": 1.23, "highest_NQR_line_MHz": 0.263}, "Pd1": {"Vzz_1e21_V_per_m2": 2.73, "asymmetry": 0.0, "isotope": "105Pd", "quadrupole_coupling_size_MHz": 43.6, "highest_NQR_line_MHz": 13.1}, "Pd2": {"Vzz_1e21_V_per_m2": 4.1, "asymmetry": 0.0, "isotope": "105Pd", "quadrupole_coupling_size_MHz": 65.5, "highest_NQR_line_MHz": 19.6}, "In": {"Vzz_1e21_V_per_m2": 10.3, "asymmetry": 0.0, "isotope": "115In", "quadrupole_coupling_size_MHz": 193, "highest_NQR_line_MHz": 32.1}, "Ga": {"Vzz_1e21_V_per_m2": -5.51, "asymmetry": 0.0, "Vzz_axis": "along c (towards a neighbouring Pd)", "isotope": "69Ga", "quadrupole_coupling_size_MHz": 22.8, "highest_NQR_line_MHz": 11.4}}}, "structure": {"cell": {"a": 4.586, "c": 23.756}, "sites": [["Ca", "3a", 0, 0, 0], ["Pd", "6c", 0, 0, 0.1318], ["Pd", "6c", 0, 0, 0.3968], ["In", "6c", 0, 0, 0.2501], ["Ga", "3b", 0, 0, 0.5]], "relaxed_in": "r²SCAN", "starting_structure": "a calculated one from the Alexandria database"}, "ground_state": {"method": "r²SCAN", "program": "our DFT code", "energy_above_hull_meV_per_atom": 75, "magnetic_order": "none"}, "notes_on_the_results": {"notes": ["By Löwdin's projections, Ga's p orbital along the axis of Vzz holds 0.73 electrons, and the two across it 0.72 each on average. These counts move charge from anions to cations, so they compare only between sites with like neighbours, and to about 0.03 electron. In our tests an imbalance of under 0.2 electron followed the gradient poorly.", "The gradient at Pd1 and Pd2 is what is left of large parts that cancel. In our repeats of gradients over 0.3 × 10²¹ V/m² that passed our other checks, our DFT code's and VASP's sizes differed by over a quarter at 3 of 36 sites of Pd and 12 of 55 of Pt.", "At Ca, Pd1, Pd2 and In, a coarser mesh of k-points may change the gradient by up to a quarter, or by 0.04 × 10²¹ V/m² where it is small."]}, "run_times": {"this_property": ["Our DFT code, r²SCAN single point with electric field gradients (8 atoms, 2,916 k-points): 18 s on 16 vCPUs (AMD EPYC).", "Our DFT code, r²SCAN single point with electric field gradients (8 atoms, 1,372 k-points): 31 s on 4 vCPUs (AMD EPYC).", "Our DFT code, r²SCAN single point (8 atoms, 784 k-points): 31 s on 4 vCPUs (AMD EPYC).", "Together these used 8.9 vCPU-minutes."]}}